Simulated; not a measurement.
{"property": "capture of carriers at a defect's level", "host": "wurtzite ZnO", "formula": "ZnO", "space_group": "P6_3mc", "defect": "Te on a site of O", "symbol": "Te_O", "level": "(+2/+1)", "series": ["Capture at the levels of Te_O in wurtzite ZnO", "Capture at the (+2/+1) level of Te_O in wurtzite ZnO, alone and with a neighbouring defect", "Capture at the (+2/+1) level of defects on a site of O in wurtzite ZnO", "Capture at the (+2/+1) level of Te on an anion's site, in several hosts"], "method": "Every value is calculated by DFT, and not measured, in our plane-wave PAW DFT code. Each is under its method's name: the screened hybrid HSE06; DD-r²SCAN, which is r²SCAN with a share of 1/ε∞ = 0.229 of unscreened exact exchange; the middle-range hybrid HISS; or plain r²SCAN, whose gap is too narrow. The cell has 140 sites, on r²SCAN's lattice, with one mean-value k-point and smooth cutoffs centred on 510 eV (HSE06 and HISS) and 540 eV (DD-r²SCAN and r²SCAN). Each charge's start came from a search of many sites, shapes and spins in r²SCAN and HSE06. HSE06 relaxed those starts. To find two states that a downhill path joins, one charge's structure is then given the other charge and relaxed. Each method relaxed both states at those spins, and followed each along the line through the minima, with closed shells kept unpolarised. Lower electronic states were searched for at both minima's structures, and not at the other points. The points take a looser SCF tolerance than the default, which moved a test's energy by under 0.2 meV. Where the carrier leaves its orbital on the defect, the difference of the two curves is extended as a straight line. Levels have Kumagai and Oba's correction (Phys. Rev. B 89, 195205), and count from that method's own band edges. The ions beyond the cell are added, as a second vibration that a point charge displaces, to the relaxation energies, Huang–Rhys factors, light, barriers and cross-sections. Cross-sections follow Alkauskas, Yan and Van de Walle (Phys. Rev. B 90, 075202), on each method's anharmonic curves. All take HSE06's electron–phonon coupling with the bands within 26 meV of the edge, uncorrected for the cell's charge, and a point charge's Sommerfeld factor at HSE06's harmonic mean mass. That analysis is by our own code. There is no spin–orbit coupling, dispersion term, vibrational entropy or narrowing of the gap by vibrations.", "lab_check": {"result": "This kind missed most of the marks that were set before it was compared with measurements. Only its levels passed. The figures are HSE06's, mostly for Si, Ge and GaN, and no gate oxide or silicon nitride was checked.", "levels": "Passed in HSE06 and DD-r²SCAN, and missed in the other two. 55 of 57 were found, and missed by 0.13 eV on average (10% of the gap), and by up to 0.67. DD-r²SCAN's missed by 0.13, HISS's by 0.18 and r²SCAN's by 0.28. Differences within a host missed by 0.14 eV, which is 90% of their mean size, though those over 0.2 eV had the right sign in 93% of pairs. The only three in oxides (Ga₂O₃ and ZnO) were all about 0.4 eV too shallow (34 to 71% of their depth). HSE06's gaps of GaN and AlN are 8% too narrow, and the other hybrids' 5 to 16% too wide. Oxides' gaps may be further off.", "relaxation_energies": "Missed. 20 were too large by 0.17 eV on average (53% of the measured mean), as an offset and not a factor, and the other hybrids' were larger still. In GaN about 0.07 eV of that comes from how the measured ones are defined. Changes within a host were good to 28%, and those over 0.1 eV had the right sign in 96% of pairs. Ten phonon energies were 37% too low, largely as they leave out the ions beyond the cell.", "light": "Missed. All 16 energies were too low, by 0.45 eV on average (17%; DD-r²SCAN's missed by 12% and HISS's by 11%) and by up to 1.3 in ZnO, though changes over 0.2 eV within a host all had the right sign. Ten widths in GaN were within 11% on average, but their order was unreliable.", "cross_sections": "Missed badly. 30 of 44 got a value. The 16 that release under three times their relaxation energy were off by a median factor of 10, and by up to 10⁵. The other 14 were off by a median factor of about 6,000, and by up to 10¹⁰ or more, nearly all too low, as were all 7 at attractive centres.", "barriers": "Missed. The cross-sections' own had a value for only 11, which missed by 0.02 eV on average, or as much as their size. Of the 16 classical barriers on the curves, 8 were under 0.1 eV, and the rest were 0.12 to 2.3 eV. So a high barrier or a small cross-section here doesn't show that the real capture is slow."}, "known_error": "A random sample, of 69 levels of 25 defects, was repeated in HSE06 in a cell about twice as large, at one k-point. In gaps over 2 eV the levels moved by 0.3% of the gap on average, the relaxation energies by 1.5% of their mean and the barriers by 5% of theirs. In narrower gaps those were 1.3%, 7% and 27%, the last mostly in a few cases. Cross-sections typically moved under twofold, but at worst by over 10⁵ (in Ge). By the later, fuller set of those repeats, about one in nine distances between the minima, and one in seven Huang–Rhys factors, moved by 10% or more. Searching 26 crossings in all coordinates changed their barriers by about 20% of their mean, and lowered 5 by over 0.1 eV. In a small cell, VASP's HSE06 repeated 172 sums of the two relaxation energies to 0.3% of their mean in the wider gaps, and to 0.5% in the narrower. In one more it ended in another electronic state, and was 55% higher. A barrier that rests on an extended curve is rough. Searching 47 defects again, with three times the random moves, found a state that was over 0.1 eV lower at 5 of their 154 stable charges (3%), all in oxides.", "definitions": "Q is the mass-weighted distance along the straight line from the higher charge's minimum (x = 0) to the lower's (x = 1). A charge's relaxation energy is its energy at the other's structure above its own minimum. Its phonon energy is from the cell's curvature along Q about that minimum, and its Huang–Rhys factor counts the phonons in its relaxation. A barrier on the curves is the least classical energy at which the two states meet, with the carrier at its band's edge. Tunnelling or a crossing off the line can make a real activation energy far lower, and a repulsive centre's field adds to it. Marcus's is (released − λ)²/4λ, for the mean relaxation energy λ, where the two are within twofold. A capture is inverted if it releases more than the final charge's relaxation energy. Light's energies are vertical ones, between the level and that band's edge. They're given where they lie in the gap and both charges keep the carrier on the defect, and don't show that it glows. A width is at half height, for a Gaussian. It takes one vibration along the line for all those in the cell, and so is narrower than they would give wherever soft and stiff ones both take part. A cross-section is for direct capture by many phonons alone, into one final structure, and is the coefficient over √(3kT/m), with the density-of-states mass. It leaves out capture through excited or hydrogen-like states, other vibrations, Auger capture and light, so a real one can be far larger. The carrier is taken to be in its band, though many oxides trap holes by themselves. A host's atom between the sites, with an empty site beside it, has sometimes just swung aside by about 1 Å, with its bonds whole. A small v is a vacancy.", "notes_with_values_in_HSE06_unless_they_name_another_method": ["Some of these results are doubtful; see the notes after them."], "band_gap_eV": {"HSE06": 2.54, "DD-r²SCAN": 3.35, "HISS": 3.46, "r²SCAN": 1.26}, "level_above_valence_band_eV": {"HSE06": 0.79, "DD-r²SCAN": 1.08, "HISS": 1.25, "r²SCAN": -0.28}, "distance_between_the_minima_u½Å": {"HSE06": 7.85, "DD-r²SCAN": 7.97, "HISS": 7.98, "r²SCAN": 7.87}, "longest_move_of_an_atom_Å": {"HSE06": 0.84, "DD-r²SCAN": 0.86, "HISS": 0.87, "r²SCAN": 0.84}, "part_of_each_relaxation_energy_from_ions_beyond_the_cell_eV": 0.21, "states": [{"charge": 2, "net_spin_μB": 0, "structure_in_HSE06": "One Zn lies between the sites, with 4 O at 1.92 to 2.09 Å, 2 Zn at 2.68 Å and 1 Te at 2.70 Å. One Te lies 0.44 Å from a 4-fold site of O, with 1 O at 2.06 Å and 4 Zn at 2.52 to 2.70 Å. A 4-fold site of Zn is empty, 1.06 Å from the Zn and 1.65 Å from the Te. Those two atoms are 2.70 Å apart. Of the host's other atoms, these have drawn apart: Zn–O from 1.98 to 3.16 Å.", "relaxation_energy_eV": {"HSE06": 1.34, "DD-r²SCAN": 1.42, "HISS": 1.65, "r²SCAN": 0.52}, "phonon_energy_meV": {"HSE06": 35, "DD-r²SCAN": 36, "HISS": 38, "r²SCAN": 30}, "Huang_Rhys_factor": {"HSE06": 35.0, "DD-r²SCAN": 37.0, "HISS": 40.0, "r²SCAN": 13.0}}, {"charge": 1, "net_spin_μB": 1, "structure_in_HSE06": "One Te lies on a 4-fold site of O, with 4 Zn at 2.51 to 2.64 Å and 2 O at 3.20 Å.", "relaxation_is_a_rough_one_from_an_extended_curve_in": "HSE06 and r²SCAN", "relaxation_energy_eV": {"HSE06": 1.87, "DD-r²SCAN": 2.01, "HISS": 2.12, "r²SCAN": 1.76}, "phonon_energy_meV": {"HSE06": 28, "DD-r²SCAN": 30, "HISS": 30, "r²SCAN": 27}, "Huang_Rhys_factor": {"HSE06": 62.0, "DD-r²SCAN": 64.0, "HISS": 67.0, "r²SCAN": 60.0}}], "electron_capture": {"reaction": "Te_O(+2) + e⁻ → Te_O(+1)", "centre": "attractive", "energy_released_eV": {"HSE06": 1.75, "DD-r²SCAN": 2.27, "HISS": 2.22, "r²SCAN": 1.54}, "barrier_rests_on_an_extended_curve_in": "HSE06, DD-r²SCAN and r²SCAN", "barrier_on_the_curves_eV": {"HSE06": 0.0, "DD-r²SCAN": 0.03, "HISS": 0.0, "r²SCAN": 0.02}, "Marcus's_barrier_eV": {"HSE06": 0.0, "DD-r²SCAN": 0.04, "HISS": 0.01}, "emitted_light_eV": {"DD-r²SCAN": 0.26, "HISS": 0.1}, "doubts_on_the_cross_section": "The coupling along the line is very weak, as it is where symmetry forbids it, so other vibrations, or a band just past the edge, may carry the capture. An attractive centre often captures much faster through its hydrogen-like states.", "direct_multiphonon_cross_section_at_300_K_cm²": {"HSE06": 1.1e-15, "DD-r²SCAN": 6e-16, "HISS": 1.2e-15, "r²SCAN": 7.6e-16}, "its_range_among_the_hybrids_in_decades": 0.3, "in_HSE06": {"coupling_eV_per_u½Å": 0.001, "coupling_taken_at": "Te_O(+1)", "Sommerfeld_factor_at_300_K": 18.0, "coefficient_at_300_K_cm³_per_s": 2.6e-08, "cross_section_cm²": {"150 K": 2.6e-15, "450 K": 6.5e-16}, "its_activation_energy_near_300_K_eV": -0.03}}, "hole_capture": {"reaction": "Te_O(+1) + h⁺ → Te_O(+2)", "centre": "repulsive", "energy_released_eV": {"HSE06": 0.79, "DD-r²SCAN": 1.08, "HISS": 1.25, "r²SCAN": -0.28}, "Marcus's_barrier_eV": {"HSE06": 0.1, "DD-r²SCAN": 0.06, "HISS": 0.05}, "absorbed_light_that_frees_the_carrier_eV": {"DD-r²SCAN": 3.09, "HISS": 3.36}, "doubts_on_the_cross_section": "In DD-r²SCAN and HISS the curves cross close to the minimum at which the coupling was taken, where a coupling that is linear in the move vanishes, so the cross-section may be off tenfold or more, mostly by being too small.", "direct_multiphonon_cross_section_at_300_K_cm²": {"HSE06": 3.6e-22, "DD-r²SCAN": 2.2e-20, "HISS": 1e-20, "r²SCAN": "under 1e-24"}, "its_range_among_the_hybrids_in_decades": 1.8, "in_HSE06": {"coupling_eV_per_u½Å": 0.012, "coupling_taken_at": "Te_O(+1)", "Sommerfeld_factor_at_300_K": 0.0015, "coefficient_at_300_K_cm³_per_s": 3.2e-15, "cross_section_cm²": {"150 K": "under 1e-24", "450 K": 1.7e-20}, "its_activation_energy_near_300_K_eV": 0.29}}, "agreement_between_methods": {"the_level_lies": {"in the gap's lower half": "HSE06, DD-r²SCAN and HISS", "outside the gap": "r²SCAN"}, "the_lower_barrier_on_the_curves_is": {"the electron's": "HSE06, DD-r²SCAN, HISS and r²SCAN"}, "the_electron's_capture_is": {"not inverted": "HSE06 and r²SCAN", "inverted": "DD-r²SCAN and HISS"}, "the_hole's_capture_is": {"not inverted": "HSE06, DD-r²SCAN, HISS and r²SCAN"}, "range_of_λ_among_the_hybrids_as_percent_of_its_mean": 16}, "atoms_in_HSE06": {"orbital_that_takes_the_carrier": "By Löwdin's projections at x = 0.5 and one k-point, which can make like atoms differ, it has 53% on Te1 (mostly p) and 18% on O1 (mostly p), and 3% on the half of the atoms that is furthest from the defect.", "bonds_and_near_distances_that_change_most_Å_from_+2_to_+1": ["Zn4–O1 3.163 → 2.003", "O1–Te1 2.064 → 3.203", "Zn1–O4 2.090 → 2.292", "Zn5–O1 2.113 → 1.983", "O1–Zn6 2.111 → 1.983", "Zn3–Te1 2.622 → 2.513"], "columns": "atom | place at x = 0, in Å from the defect's middle | move to x = 1, in Å | moments at x = 0 and 1, in μB | Bader charges likewise", "nearest_atoms": ["Zn1 | 0.00 -0.25 -1.23 | -0.03 0.24 0.20 | 0.00 0.07 | 1.26 1.23", "Te1 | 0.00 0.26 1.43 | -0.01 -0.25 0.19 | 0.00 0.51 | 0.16 -0.32", "O1 | 0.00 1.51 -0.21 | 0.00 0.42 -0.73 | 0.00 0.06 | -1.21 -1.28", "O2 | 1.74 -1.02 -1.03 | -0.08 0.06 0.10 | 0.00 0.07 | -1.29 -1.28", "O3 | -1.74 -1.02 -1.03 | 0.04 0.03 0.06 | 0.00 0.04 | -1.29 -1.29", "O4 | 0.00 -0.07 -3.31 | 0.00 0.06 -0.01 | 0.00 0.00 | -1.31 -1.32", "Zn2 | 0.00 2.41 2.73 | 0.01 -0.06 -0.19 | 0.00 0.02 | 1.17 1.17", "Zn3 | 1.99 -1.10 2.45 | 0.01 -0.07 0.09 | 0.00 0.01 | 1.19 1.16", "Zn4 | 0.00 1.86 -3.35 | 0.00 0.12 0.41 | 0.00 0.00 | 1.28 1.30", "Zn5 | -1.66 2.81 -0.08 | 0.05 0.01 -0.12 | 0.00 0.00 | 1.32 1.31", "Zn6 | 1.67 2.81 -0.08 | -0.05 0.01 -0.13 | 0.00 0.00 | 1.32 1.31"]}, "curves_in_HSE06": {"columns": "x | Q in u½Å | the cell's energy in eV above its own minimum, of Te_O(+2) | of Te_O(+1). Brackets mark a point that the curve leaves out, as one charge's electrons are changing their state there or before it, and a dash one that wasn't obtained.", "points": ["-0.38 | -3.00 | 2.678 | –", "-0.31 | -2.42 | 1.461 | –", "-0.22 | -1.75 | 0.636 | –", "-0.16 | -1.25 | 0.282 | (2.135)", "0.00 | 0.00 | 0.000 | (1.609)", "0.12 | 0.98 | 0.098 | 1.227", "0.25 | 1.96 | 0.307 | 0.912", "0.38 | 2.95 | 0.544 | 0.672", "0.50 | 3.93 | 0.759 | 0.483", "0.62 | 4.91 | 0.925 | 0.322", "0.75 | 5.89 | 1.033 | 0.178", "0.88 | 6.87 | 1.080 | 0.057", "1.00 | 7.85 | 1.129 | 0.000", "1.21 | 9.50 | (1.559) | 0.359", "1.26 | 9.90 | – | 0.623", "1.35 | 10.64 | – | 1.462", "1.44 | 11.27 | – | 2.682"]}, "host_crystal": {"primitive_cell_Å": ["3.2354 0.0000 0.0000", "-1.6177 2.8020 0.0000", "0.0000 0.0000 5.2115"], "supercell_matrix": [[2, 4, -1], [1, -3, -1], [-4, -3, -1]], "nearest_image_Å": 12.4, "means_over_directions_in_r²SCAN": {"optical_permittivity": 4.36, "static_permittivity": 9.08, "mean_longitudinal_optical_phonon_meV": 70}, "masses_of_one_band_and_valley_in_HSE06": {"electron": {"density_of_states": 0.25, "harmonic_mean": 0.25}, "hole": {"density_of_states": 1.7, "harmonic_mean": 0.7}}}, "notes_on_the_results": {"notes_with_values_in_HSE06_unless_they_name_another_method": ["At the other charge's structure Te_O(+2) has a lower electronic state than the one whose values are given: by 0.33 eV in HSE06 (net spin 2 μB), 0.47 eV in DD-r²SCAN (net spin 2 μB), 0.44 eV in HISS (net spin 2 μB) and 0.17 eV in r²SCAN (net spin 2 μB).", "In HSE06, DD-r²SCAN, HISS and r²SCAN an atom moves by over 0.6 Å, so one straight vibration describes the change only roughly.", "In HISS and r²SCAN the carrier changes its orbital on the defect between the minima. The curves keep to one orbital, so barriers beyond that change are less sure.", "In r²SCAN the level lies outside the gap, so one of the two charges would give up its carrier to a band."]}, "run_times": ["HSE06 relaxation and search for lower electronic states in our DFT code, 3 runs (140 atoms): 21 to 41 s each on one H100.", "HSE06 in our DFT code: both charges' relaxations, the points of both curves, and the searches for lower electronic states (140 atoms): 379 s on one H100.", "HSE06 relaxation of the perfect supercell, and band edges in the primitive cell, in our DFT code (140 atoms): 13 s on one H200.", "HSE06 electron–phonon couplings with the band edges in our DFT code (140 atoms): 114 s on one H100.", "DD-r²SCAN in our DFT code: both charges' relaxations, the points of both curves, and the searches for lower electronic states (140 atoms): 440 s on one H100.", "DD-r²SCAN relaxation of the perfect supercell, and band edges in the primitive cell, in our DFT code (140 atoms): 17 s on one H200.", "HISS in our DFT code: both charges' relaxations, the points of both curves, and the searches for lower electronic states (140 atoms): 554 s on one H100.", "HISS relaxation of the perfect supercell, and band edges in the primitive cell, in our DFT code (140 atoms): 26 s on one H200.", "r²SCAN in our DFT code: both charges' relaxations, the points of both curves, and the searches for lower electronic states (140 atoms): 951 s on 32 vCPUs (AMD EPYC 9755).", "r²SCAN relaxation of the perfect supercell, and band edges in the primitive cell, in our DFT code (140 atoms): 12 s on 32 vCPUs (AMD EPYC)."]}